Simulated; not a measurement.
{"formula": "Ca5Zr3F22", "space_group": "P2_12_12", "property": "electronic permittivity and Born charges", "method": {"name": "HSE06 perturbation theory, with the ions held, on the structure from r²SCAN", "program": "dft", "known_error": "In our tests of HSE06 on 19 crystals without moments, the electronic permittivity was typically 2% from the measured one, and at worst 35% too low."}, "notes": ["The indices and the reflectance, at normal incidence, hold well below the gap and above the vibrations, and the polarisability is by Clausius and Mossotti's relation. A single permittivity is a mean over directions, and the single index and the reflectance follow from the mean electronic permittivity. The principal indices are listed lowest first, and the birefringence is their spread.", "Tensors have x along a and y in the plane of a and b, and a Born tensor is that of the atom at its site's listed position, with a row for each direction of the field. An element's sites are numbered in the structure's order.", "The structure's stability wasn't tested in HSE06.", "The remaining notes are on the crystal's structure and ground state.", "The gap of a halide in r²SCAN is typically 25 to 35% too narrow, by our tests."], "structure": {"cell": {"a": 7.387, "b": 9.993, "c": 9.893}, "sites": [["Ca", "2a", 0, 0, 0.0183], ["Ca", "2a", 0, 0, 0.4621], ["Ca", "2b", 0, 0.5, 0.9409], ["Ca", "4c", 0.2366, 0.2885, 0.2475], ["Zr", "2b", 0, 0.5, 0.5392], ["Zr", "4c", 0.2475, 0.2123, 0.7772], ["F", "4c", 0.0037, 0.1971, 0.8788], ["F", "4c", 0.0167, 0.6552, 0.1204], ["F", "4c", 0.0574, 0.8506, 0.2904], ["F", "4c", 0.0647, 0.1528, 0.6291], ["F", "4c", 0.0818, 0.6165, 0.3709], ["F", "4c", 0.0887, 0.3905, 0.7139], ["F", "4c", 0.2166, 0.0093, 0.8296], ["F", "4c", 0.2215, 0.6111, 0.605], ["F", "4c", 0.2254, 0.3939, 0.4684], ["F", "4c", 0.2385, 0.1127, 0.1053], ["F", "4c", 0.2409, 0.8515, 0.0671]], "relaxed_in": "r²SCAN", "starting_structure": "a measured one from the Crystallography Open Database"}, "values": {"electronic_permittivity": 2.37, "refractive_index": 1.54, "principal_refractive_indices": [1.527, 1.535, 1.556], "birefringence": 0.029, "reflectance_below_the_gap": 0.045, "electronic_polarisability_Å3_per_formula_unit": 27.3, "electronic_permittivity_tensor": [[2.42, 0, 0], [0, 2.36, 0], [0, 0, 2.33]], "born_charges_e": [{"site": "Ca1", "mean": 2.46, "tensor": [[2.56, 0.13, 0], [0.03, 2.45, 0], [0, 0, 2.38]]}, {"site": "Ca2", "mean": 2.49, "tensor": [[2.68, 0.01, 0], [0.01, 2.37, 0], [0, 0, 2.42]]}, {"site": "Ca3", "mean": 2.48, "tensor": [[2.47, 0.09, 0], [-0.02, 2.48, 0], [0, 0, 2.48]]}, {"site": "Ca4", "mean": 2.49, "tensor": [[2.56, -0.1, -0.02], [-0.03, 2.55, 0.04], [-0.02, 0.02, 2.34]]}, {"site": "Zr1", "mean": 4.79, "tensor": [[4.93, 0.09, 0], [0.09, 4.46, 0], [0, 0, 4.96]]}, {"site": "Zr2", "mean": 4.73, "tensor": [[4.91, -0.02, -0.01], [-0.02, 4.8, 0.2], [-0.02, 0.01, 4.48]]}, {"site": "F1", "mean": -1.19, "tensor": [[-1.61, -0.07, 0.26], [-0.06, -0.91, 0.16], [0.31, 0.19, -1.06]]}, {"site": "F2", "mean": -1.2, "tensor": [[-1.54, -0.18, -0.25], [-0.15, -0.89, -0.26], [-0.29, -0.31, -1.18]]}, {"site": "F3", "mean": -1.21, "tensor": [[-1.31, 0.38, 0.23], [0.4, -1.31, -0.35], [0.22, -0.34, -1.03]]}, {"site": "F4", "mean": -1.18, "tensor": [[-1.25, -0.21, -0.43], [-0.22, -0.96, -0.36], [-0.44, -0.34, -1.33]]}, {"site": "F5", "mean": -1.27, "tensor": [[-1.07, -0.37, 0.54], [-0.38, -1.11, 0.71], [0.54, 0.66, -1.63]]}, {"site": "F6", "mean": -1.26, "tensor": [[-0.95, 0.47, -0.31], [0.49, -1.44, 0.53], [-0.3, 0.51, -1.39]]}, {"site": "F7", "mean": -1.2, "tensor": [[-0.84, -0.09, 0.13], [-0.07, -1.8, 0.15], [0.12, 0.17, -0.96]]}, {"site": "F8", "mean": -1.2, "tensor": [[-1.47, -0.36, -0.22], [-0.37, -1.19, -0.33], [-0.21, -0.34, -0.93]]}, {"site": "F9", "mean": -1.18, "tensor": [[-1.49, 0.28, 0.23], [0.28, -1.01, -0.26], [0.19, -0.22, -1.03]]}, {"site": "F10", "mean": -1.2, "tensor": [[-1.29, 0.01, -0.06], [0.02, -1.22, -0.27], [-0.07, -0.25, -1.1]]}, {"site": "F11", "mean": -1.22, "tensor": [[-0.97, 0.03, -0.08], [0.03, -1.38, 0.52], [-0.09, 0.55, -1.31]]}]}, "ground_state": {"method": "r²SCAN", "program": "dft", "energy_above_hull_meV_per_atom": 0, "magnetic_order": "none"}, "run_times": {"this_property": ["HSE06 single point (60 atoms, 4 k-points): 67 s on 16 vCPUs (Intel Xeon).", "HSE06 DFPT permittivity and Born charges with their ground state (60 atoms, 4 k-points, further k-points of its own for the field's response): 2.5 min on 32 vCPUs (Intel Xeon).", "Together these used 99 vCPU-minutes."]}}